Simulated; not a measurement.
{"material": "amorphous Si₅₈Ca₄₂ oxynitride with 37% N", "family": "silicate glasses and oxynitrides", "design": {"base": "Si", "second": "Ca", "second_percent": 42, "third": null, "third_percent": 0, "fourth": null, "fourth_percent": 0, "nitrogen": 37}, "nominal_atomic_percent": {"Ca": 18.0, "N": 21.14, "O": 36.0, "Si": 24.86}, "method": "One cell of this glass, which learned potentials quenched from the melt and DFT then relaxed. One cell's values scatter about the glass's. Springs kept the hot anions from pairing. So fast a quench leaves more disorder than a real glass has, and the composition may really crystallise or unmix. VASP then calculated the cells in r²SCAN+rVV10 at one k-point, without spin. A cell counts as relaxed if no force is over 0.15 eV/Å. A learned potential proposes how the ions follow a strain or a field, and directions in which it slides are pinned. That can leave one cell's modulus a fifth too high. The moduli are Voigt's averages, an upper bound. Neighbours are counted within 1.32 times the cation's usual distance to its three nearest anions, and their means are over the cations. The mean bond length averages each kind of bond's median. The formation energy is from the elements' crystals and molecules, whose runs had their own cutoff and k-meshes, with no correction. The electrons' responses are plain r²SCAN's. The spectrum is of independent electrons on a finer mesh, with the empty bands raised by HSE06's shift. Tauc's line is fitted where α is 30,000 to 200,000 per cm, and no gap is given where it ends well below the cells' lowest transitions. The index is at 633 nm, from ε∞ in a finite field, with that spectrum's dispersion.", "check_against_measurements": {"summary": "Against measurements on dense films and bulk glasses of oxides and oxynitrides, this method's mean error, and its root-mean-square error in a change, were: density 1% low and 5% (45 cases); Young's modulus 18% low and 21% (29 cases); index 1% high and 3% (34 cases); dielectric constant κ 3% low and 37% (76 cases); Tauc gap 13% low and 23% (31 cases, and 1 with no value). Over amorphous materials of all sorts, they were 1% high and 2% for 50 bond lengths, and 1% high and 13% for 53 coordination numbers. No formation energy or thermal conductivity was compared.", "properties": {"density": {"bar": "met", "least_change_taken_as_resolved": "12%"}, "Young's modulus": {"bar": "missed, with an error in a change of 21% (23% among films), against a bar of 11% and 64% for predicting no change", "least_change_taken_as_resolved": "26%"}, "refractive index": {"bar": "missed, with an error in a change of 4.1% among films, against a bar of 3.5% and 19% for predicting no change", "least_change_taken_as_resolved": "7%"}, "dielectric constant κ": {"bar": "missed, with an error in a change of 37% (45% among films), against a bar of 15% and 90% for predicting no change", "least_change_taken_as_resolved": "45%"}, "Tauc gap": {"bar": "missed, with an error in a change of 23%, against a bar of 9% and 39% for predicting no change", "least_change_taken_as_resolved": "26%"}, "mean bond length": {"bar": "missed, with an error in a change of 2.7% among films, against a bar of 2% and 22% for predicting no change", "least_change_taken_as_resolved": "4%"}, "mean coordination number": {"bar": "missed, with an error in a change of 13% (15% among films), against a bar of 10% and 69% for predicting no change", "least_change_taken_as_resolved": "17%"}}}, "atoms_in_the_cell": {"Ca": 17, "N": 20, "O": 35, "Si": 24}, "density_g_per_cm3": 2.866, "youngs_modulus_gpa": 102.159, "mean_coordination": 4.732, "mean_bond_length_angstrom": 2.053, "formation_energy_ev_per_atom": -2.485, "static_dielectric_constant": 9.951, "refractive_index": 1.775, "tauc_gap_ev": 5.181, "bulk_modulus_gpa": 77.239, "shear_modulus_gpa": 39.92, "electronic_dielectric_constant": 3.08, "hse06_gap_between_levels_at_gamma_ev": 4.361, "failures": [], "structure_from_the_learned_potential": {"cubic_cell_side_angstrom": 10.858, "positions_angstrom": {"Ca": [[0.198, 2.641, 4.883], [8.659, 4.18, 3.442], [2.024, 3.772, 1.618], [2.177, 1.564, 9.936], [9.757, 10.627, 9.714], [4.048, 8.708, 5.431], [9.721, 6.81, 1.26], [6.847, 6.913, 5.864], [9.922, 2.971, 9.263], [10.208, 8.865, 4.449], [4.823, 3.338, 7.345], [4.135, 5.476, 10.008], [7.58, 1.457, 2.36], [5.213, 10.438, 0.113], [1.509, 8.464, 8.9], [7.01, 10.343, 6.391], [5.62, 6.699, 2.189]], "N": [[3.63, 7.416, 8.485], [9.176, 0.066, 1.124], [1.015, 7.065, 2.602], [1.941, 9.223, 4.302], [4.233, 2.796, 2.366], [4.578, 0.025, 6.182], [5.872, 8.221, 10.005], [0.784, 10.853, 2.43], [5.962, 1.813, 0.298], [4.992, 0.242, 3.401], [3.688, 7.276, 3.477], [3.182, 0.484, 1.087], [2.493, 8.664, 1.383], [2.736, 1.176, 4.01], [10.814, 4.399, 6.547], [7.646, 5.97, 9.937], [4.842, 2.639, 5.144], [5.656, 4.7, 0.752], [10.547, 9.56, 7.595], [8.261, 3.5, 0.179]], "O": [[8.559, 4.273, 7.892], [6.741, 3.268, 3.22], [8.54, 8.585, 6.036], [8.36, 8.418, 0.241], [9.852, 2.03, 2.896], [3.278, 4.749, 8.023], [3.908, 6.301, 5.934], [9.09, 8.516, 2.639], [2.188, 10.372, 7.403], [1.165, 10.267, 10.477], [3.499, 3.291, 10.765], [0.024, 4.609, 3.062], [5.768, 8.517, 7.159], [7.5, 10.786, 4.234], [1.601, 6.643, 7.148], [4.351, 10.012, 8.789], [8.953, 2.828, 5.531], [0.6, 7.267, 10.682], [6.447, 3.491, 9.061], [3.634, 1.613, 8.243], [7.846, 5.774, 1.836], [0.312, 2.013, 0.503], [9.991, 6.886, 7.464], [2.662, 5.856, 0.803], [6.2, 5.534, 7.56], [8.162, 1.4, 9.32], [6.803, 9.754, 1.892], [4.963, 5.049, 3.875], [2.247, 5.056, 4.176], [0.178, 6.631, 5.005], [8.297, 8.461, 8.641], [8.384, 5.366, 5.418], [6.05, 8.549, 4.202], [0.297, 1.27, 8.091], [0.542, 0.338, 5.406]], "Si": [[7.451, 7.714, 9.876], [1.862, 10.253, 1.097], [7.218, 4.906, 8.598], [3.16, 6.21, 7.428], [0.821, 5.814, 3.728], [10.447, 1.096, 1.711], [2.344, 8.177, 3.06], [8.448, 9.484, 1.539], [5.237, 3.388, 3.706], [3.748, 1.123, 2.525], [1.719, 7.139, 0.962], [0.206, 6.024, 6.579], [3.652, 5.892, 4.361], [0.622, 0.018, 7.111], [7.221, 2.424, 10.186], [9.373, 8.388, 7.402], [4.921, 3.131, 0.754], [3.727, 0.163, 7.617], [4.334, 1.067, 4.892], [7.342, 4.889, 0.535], [4.975, 8.421, 8.577], [1.543, 10.817, 4.018], [6.317, 9.98, 3.505], [9.11, 4.219, 6.312]]}}, "structure_relaxed_by_dft": {"cubic_cell_side_angstrom": 10.835, "positions_angstrom": {"Ca": [[0.209, 2.632, 4.876], [8.646, 4.147, 3.434], [1.998, 3.746, 1.607], [2.181, 1.57, 9.909], [9.722, 10.608, 9.671], [4.047, 8.684, 5.424], [9.699, 6.801, 1.28], [6.832, 6.892, 5.841], [9.907, 2.955, 9.24], [10.185, 8.866, 4.447], [4.805, 3.345, 7.337], [4.131, 5.477, 10.005], [7.555, 1.447, 2.326], [5.192, 10.409, 0.128], [1.499, 8.446, 8.885], [7.036, 10.346, 6.408], [5.661, 6.706, 2.22]], "N": [[3.618, 7.417, 8.465], [9.156, 0.079, 1.098], [1.012, 7.048, 2.59], [1.949, 9.199, 4.291], [4.217, 2.801, 2.37], [4.593, 0.019, 6.176], [5.862, 8.224, 9.996], [0.777, 10.824, 2.419], [5.938, 1.809, 0.3], [4.993, 0.245, 3.395], [3.692, 7.256, 3.458], [3.167, 0.493, 1.086], [2.493, 8.641, 1.362], [2.735, 1.17, 4.01], [10.784, 4.385, 6.527], [7.625, 5.958, 9.921], [4.835, 2.636, 5.144], [5.644, 4.693, 0.769], [10.521, 9.534, 7.566], [8.238, 3.478, 0.176]], "O": [[8.539, 4.256, 7.883], [6.73, 3.238, 3.214], [8.513, 8.557, 6.016], [8.351, 8.394, 0.247], [9.818, 2.026, 2.893], [3.255, 4.744, 8.021], [3.912, 6.29, 5.927], [9.087, 8.512, 2.634], [2.187, 10.34, 7.371], [1.156, 10.252, 10.447], [3.489, 3.291, 10.739], [0.031, 4.585, 3.055], [5.767, 8.51, 7.147], [7.504, 10.746, 4.239], [1.594, 6.637, 7.127], [4.339, 10.004, 8.784], [8.934, 2.792, 5.533], [0.569, 7.264, 10.652], [6.421, 3.489, 9.039], [3.604, 1.625, 8.196], [7.84, 5.749, 1.845], [0.315, 2.03, 0.507], [9.961, 6.861, 7.462], [2.608, 5.818, 0.769], [6.182, 5.542, 7.545], [8.125, 1.387, 9.273], [6.798, 9.747, 1.885], [4.978, 5.043, 3.881], [2.247, 5.05, 4.179], [0.172, 6.626, 4.993], [8.275, 8.454, 8.628], [8.357, 5.334, 5.4], [6.035, 8.508, 4.163], [0.299, 1.266, 8.068], [0.531, 0.327, 5.391]], "Si": [[7.437, 7.698, 9.862], [1.856, 10.231, 1.092], [7.202, 4.905, 8.582], [3.152, 6.206, 7.415], [0.819, 5.802, 3.72], [10.423, 1.097, 1.707], [2.348, 8.155, 3.045], [8.441, 9.472, 1.527], [5.227, 3.381, 3.704], [3.741, 1.125, 2.523], [1.7, 7.126, 0.949], [0.199, 6.009, 6.563], [3.656, 5.881, 4.352], [0.619, 0.012, 7.085], [7.192, 2.413, 10.154], [9.346, 8.362, 7.386], [4.903, 3.131, 0.763], [3.72, 0.162, 7.596], [4.333, 1.063, 4.892], [7.328, 4.87, 0.541], [4.968, 8.413, 8.564], [1.546, 10.79, 4.003], [6.312, 9.958, 3.501], [9.088, 4.192, 6.304]]}}, "run_times": ["melt and quench on the learned potential PET-MAD-S 1.6 (with VASP's single points, to correct its pressure), 6 runs (96 to 105 atoms): 6,499 to 9,101 s each on 4 vCPUs (AMD EPYC).", "r²SCAN+rVV10 relaxation in VASP, 6 runs (96 to 105 atoms): 372 to 745 s each on 16 vCPUs (AMD EPYC).", "r²SCAN response to a field in VASP, 4 runs (96 to 105 atoms): 751 to 2,858 s each on 16 vCPUs (AMD EPYC, Intel Xeon).", "r²SCAN+rVV10 force constants in VASP, 4 runs (96 to 105 atoms): 460 to 1,428 s each on 16 vCPUs (AMD EPYC, Intel Xeon).", "r²SCAN+rVV10 elastic constants in VASP, 6 runs (96 to 105 atoms): 749 to 1,334 s each on 16 vCPUs (AMD EPYC, Intel Xeon).", "HSE06 levels in VASP, 4 runs (96 to 105 atoms): 130 to 263 s each on 16 vCPUs (AMD EPYC, Intel Xeon).", "r²SCAN optical spectrum in VASP, 4 runs (96 to 105 atoms): 668 to 969 s each on 16 vCPUs (AMD EPYC)."]}